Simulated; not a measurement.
{"formula": "CuSbOSe", "space_group": "Pmc2_1", "property": "Mössbauer parameters", "of": {"nucleus": "121Sb"}, "method": {"name": "r²SCAN", "program": "dft", "known_error": "In our tests its isomer shifts missed 16 measured ones by 0.5 mm/s on average, and its quadrupole couplings missed 83 measured ones of various elements, three of them Sb's, by 10% in the median."}, "notes": ["The parameters are for atoms at rest. Velocities are for the γ ray of 37.13 keV. The coupling is eQVzz, for the ground level's tabulated quadrupole moment Q of −543 mb (Stone, IAEA, INDC(NDS)-0833, 2021). A site's number counts its element's sites in the structure's order.", "The isomer shift is against InSb, from the density at the nucleus by a straight line that is fitted to the measured shifts of 16 sites. In our tests that line put InSb itself at +0.47 mm/s, and not at zero. How well it ranks similar crystals hasn't been tested.", "Spin–orbit coupling is left out, which can move the gradients at and beside Sb. In our tests it moved some heavy elements' by next to nothing, and Bi's in Bi₂Se₃ by over half.", "The remaining notes are on the crystal's structure and ground state.", "r²SCAN puts Cu's and Ag's filled d levels too high, so such a compound's gap is typically 0.6 to 1.1 eV too narrow, and can close."], "values": {"sites": {"Sb1": {"isomer_shift_mm_per_s": -6.6, "quadrupole_coupling_mm_per_s": 13.86, "Vzz_1e21_V_per_m2": -31.6, "asymmetry": 0.12, "Vzz_axis": "at 75° to its shortest bond (to O)"}, "Sb2": {"isomer_shift_mm_per_s": -5.11, "quadrupole_coupling_mm_per_s": 15.2, "Vzz_1e21_V_per_m2": -34.7, "asymmetry": 0.34, "Vzz_axis": "along c"}, "Sb3": {"isomer_shift_mm_per_s": -5.97, "quadrupole_coupling_mm_per_s": 11.45, "Vzz_1e21_V_per_m2": -26.1, "asymmetry": 0.34, "Vzz_axis": "at 43° to its shortest bond (to O)"}}, "mean_isomer_shift_mm_per_s": -5.91}, "structure": {"cell": {"a": 10.678, "b": 9.776, "c": 5.69}, "sites": [["Cu", "4c", 0.1265, 0.0341, 0], ["Cu", "4c", 0.3277, 0.0353, 0.3132], ["Sb", "2a", 0, 0.3343, 0.6954], ["Sb", "2b", 0.5, 0.3223, 0.5722], ["Sb", "4c", 0.254, 0.4012, 0.1265], ["O", "4c", 0.1428, 0.4725, 0.8238], ["O", "4c", 0.3655, 0.4572, 0.4497], ["Se", "2a", 0, 0.2213, 0.1126], ["Se", "2b", 0.5, 0.1701, 0.1922], ["Se", "4c", 0.2327, 0.1614, 0.6435]], "relaxed_in": "r²SCAN", "starting_structure": "a calculated one from the Open Quantum Materials Database"}, "ground_state": {"method": "r²SCAN", "program": "dft", "energy_above_hull_meV_per_atom": 56, "magnetic_order": "none"}, "notes_on_the_results": {"notes": ["By Löwdin's projections, Sb1's valence shell holds 1.85 s and 2.14 p electrons, of which the p orbital along the axis of Vzz holds 0.89 electrons, and the two across it 0.63 each on average; Sb2's valence shell holds 1.80 s and 2.14 p electrons, of which the p orbital along the axis of Vzz holds 0.94 electrons, and the two across it 0.60 each on average; Sb3's valence shell holds 1.78 s and 1.89 p electrons, of which the p orbital along the axis of Vzz holds 0.79 electrons, and the two across it 0.55 each on average. These counts move charge from anions to cations, so they compare only between sites with like neighbours, and to about 0.03 electron. In our tests such counts followed large changes of a gradient, but not always those of about 10%. In a few test crystals an s electron was worth about −19 mm/s of shift, and a p electron +1."]}, "run_times": {"this_property": ["r²SCAN single point with electric field gradients (32 atoms, 72 k-points): 28 s on 16 vCPUs (AMD EPYC).", "r²SCAN single point (32 atoms, 72 k-points): 37 s on 16 vCPUs (AMD EPYC).", "Together these used 17 vCPU-minutes."]}}